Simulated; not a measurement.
{"material": "amorphous SiO₂/largely crystalline HfO₂ with an oxide layer of 50% Ca and 50% Sm", "family": "dipole layers between amorphous silica and largely crystalline hafnia", "design": {"dopant": "Sm", "codopant": "Ca", "share": 50}, "added_cations_1e14_per_cm2": {"Ca": 3.63, "Sm": 3.63}, "method": "Learned potentials made this structure. NEP89 quenched the two films, and PET-MAD relaxed them, and then, with every mass set to 25 u, melted the middle of the stack at 5000 K, held it at 3200 K for 4.5 ps, cooled it to 1400 K in 9 ps and then to 100 K, and relaxed it. r²SCAN in our DFT code at 500 eV (PAW, Γ point, dipole correction) then relaxed it for up to 12 steps, towards 0.12 eV/Å. Atoms tagged 0 stayed where the potentials put them, and those tagged 2 moved as one body. The undoped stacks' and crystalline oxides' values were calculated beforehand in our DFT code, with the same PAW files. A threshold shift is the vacuum step of a blank, which is the same stack with a layer of HfO₂, less this stack's. The learned potential is poor for open 4f shells, so it melted Y in place of Sm, and only the DFT relaxation tells the two apart. There Sm is trivalent, with its 4f electrons held in the core, so their levels are left out of the gap.", "check_against_measurements": "This method missed its check: for six elements, differences between mean shifts were 0.32 V off, where 0.25 was allowed and predicting no change gives 0.44. That supports a large change's direction, and not its size. The other quantities are unchecked. No measured shift was compared for Ca. No measured shift was compared for Sm.", "limits": "There is no silicon channel, gate metal or fixed charge, and the layer was put at the interface by hand. The potentials have no explicit long-range electrostatics. PET-MAD's energies favour large dipoles more than r²SCAN's do, so it probably exaggerates differences between layers. The slab's free faces can set its gap. The melt's height is fixed by an assumed volume for each oxide, which the added thickness mostly repeats.", "note": "This is one small glass. Its step scatters from glass to glass by 0.6 to 1.2 V, depending on the layer, so only the mean of many is a prediction. A state's shares are as our DFT code divides it among the atoms, and another division would give other shares.", "caution": "Some of these results are doubtful; see the notes after them.", "zero_of_the_shifts": "The blank only adds HfO₂ to HfO₂, which should shift nothing, yet its vacuum step lies 0.26 ± 0.05 V from that of the stack with no layer, for an unknown cause. So the zero of these shifts is unsure by about that much, and those from the blank were mostly more negative than the measured ones.", "threshold_shift_of_all_cells_V": {"mean": -0.645, "standard_error": 0.078, "cells": 128, "mean_from_the_stack_with_no_layer": -0.38}, "r2SCAN": {"vacuum_step_hafnia_less_silica_eV": -1.291, "slab_gap_eV": 4.195, "highest_filled_state_shares": {"Si": 0.01, "O": 0.93, "Hf": 0.04, "Sm": 0.01, "Ca": 0.01}, "lowest_empty_state_shares": {"Si": 0.0, "O": 0.39, "Hf": 0.61, "Sm": 0.0, "Ca": 0.0}, "threshold_shift_V": -1.014, "largest_force_left_eV_per_angstrom": 0.376, "dopants": {"Ca": {"effective_coordination_number": 4.76, "oxygen_bond_angstrom": 2.407, "share_of_its_oxygens_on_Si": 0.62, "share_of_its_oxygens_on_Hf": 0.48}, "Sm": {"effective_coordination_number": 5.54, "oxygen_bond_angstrom": 2.307, "share_of_its_oxygens_on_Si": 0.55, "share_of_its_oxygens_on_Hf": 0.55}}, "Si_O_Si_bridges": 38, "oxygens_on_one_Si": 20, "O_O_bonds": 0}, "structure_from_the_learned_potentials": {"cell_angstrom": [10.5, 10.5, 29.0], "elements": "Si O Si Si Si O O Si O O Si O O O O O Si O Si O O O O Si O Si Si O O O O Si O O O Si Si Si O O O Si Si Si Si O Si O O O O O O Si O O Si O O O O O O O O O Si O O Si O O Hf Hf O O O O Hf O Hf O O O O O O O Hf O O O O Hf Hf O O O Hf Hf O O Hf Hf O O O Hf O O O O O O O Hf Hf O Hf O O O O O O O O Hf O Hf O Hf Hf O O Hf O Hf O Hf O Hf Hf O O O Sm O O O O Ca Sm O O O Sm Ca O Sm Ca Ca", "tags": "000101000001100001110101011000110100001110110110101011000011010011101011212221211122111211212222122122212211221122212211112211121211211221221111111111111111111111", "positions_angstrom": [[4.517, 4.554, 6.258], [3.075, 4.313, 6.952], [4.161, 9.939, 6.276], [3.859, 5.244, 14.712], [8.043, 7.101, 6.341], [4.432, 0.516, 10.216], [4.951, 3.144, 5.602], [3.866, 0.668, 8.756], [1.1, 3.578, 8.619], [8.564, 9.489, 8.707], [5.426, 1.963, 6.619], [5.554, 10.32, 12.336], [1.953, 7.818, 12.226], [9.339, 2.092, 8.347], [1.422, 2.11, 6.511], [8.844, 5.83, 5.745], [1.598, 0.598, 7.092], [4.966, 4.335, 13.881], [4.939, 1.151, 11.637], [7.982, 8.34, 11.203], [9.036, 8.365, 6.403], [1.361, 5.381, 11.405], [6.899, 2.22, 7.185], [7.145, 9.177, 18.459], [2.257, 0.732, 8.57], [8.174, 7.048, 12.307], [8.924, 9.502, 10.399], [7.51, 6.721, 7.839], [4.508, 1.939, 7.973], [8.569, 0.456, 6.45], [1.948, 10.448, 12.452], [10.319, 4.925, 11.657], [5.689, 4.797, 7.365], [0.173, 9.018, 13.605], [2.621, 10.382, 6.056], [6.006, 6.187, 8.138], [9.541, 4.578, 6.46], [8.461, 1.982, 6.966], [4.166, 6.711, 15.278], [5.754, 6.041, 9.709], [8.488, 0.379, 11.033], [9.264, 9.726, 7.24], [0.99, 9.141, 12.219], [10.118, 9.738, 14.946], [1.624, 3.633, 7.066], [10.194, 4.455, 13.19], [10.36, 3.05, 13.977], [5.227, 0.574, 5.804], [9.336, 6.195, 11.548], [0.638, 4.596, 6.201], [0.004, 9.171, 10.901], [5.017, 7.252, 7.417], [8.999, 2.24, 13.736], [2.41, 1.373, 13.132], [9.304, 4.631, 8.094], [4.519, 5.859, 5.268], [5.155, 7.275, 5.79], [0.322, 10.137, 7.284], [6.718, 6.336, 12.201], [3.582, 1.924, 12.164], [6.736, 7.377, 5.406], [10.363, 8.69, 16.189], [4.384, 8.617, 5.369], [4.37, 9.854, 7.915], [1.15, 2.36, 13.241], [9.869, 3.778, 10.561], [2.429, 6.246, 12.275], [8.979, 3.137, 5.944], [0.554, 0.495, 15.417], [10.008, 3.449, 8.979], [3.927, 6.192, 11.708], [8.612, 10.212, 14.743], [3.581, 2.925, 22.212], [1.731, 6.419, 19.586], [8.824, 1.514, 21.727], [3.583, 1.553, 23.687], [1.834, 4.043, 21.91], [3.508, 0.211, 19.747], [0.082, 2.929, 22.208], [3.56, 2.738, 19.957], [5.166, 1.403, 19.532], [6.279, 1.303, 14.781], [5.329, 1.515, 21.726], [3.579, 6.813, 23.658], [0.169, 2.644, 20.102], [0.132, 7.896, 20.112], [7.044, 2.319, 19.926], [1.836, 9.3, 21.898], [5.208, 6.518, 19.484], [2.075, 2.394, 17.761], [7.081, 4.374, 23.731], [8.616, 5.316, 17.674], [3.578, 4.371, 23.732], [0.084, 8.183, 22.178], [5.329, 5.521, 23.296], [8.83, 4.04, 21.916], [7.03, 5.488, 19.819], [3.587, 9.609, 23.716], [8.834, 0.259, 23.304], [10.494, 9.118, 18.482], [5.329, 4.041, 21.92], [0.083, 4.373, 23.725], [7.084, 8.18, 22.183], [3.506, 4.016, 18.147], [0.08, 6.813, 23.65], [5.327, 6.768, 21.704], [9.058, 2.636, 17.968], [8.806, 6.414, 19.575], [5.338, 9.298, 21.901], [1.833, 6.773, 21.7], [5.85, 10.196, 18.698], [4.794, 7.746, 17.93], [7.078, 1.555, 23.688], [0.085, 9.611, 23.716], [0.083, 1.554, 23.678], [9.025, 1.494, 19.613], [3.585, 8.181, 22.18], [7.078, 6.813, 23.659], [2.236, 0.912, 16.331], [3.548, 7.904, 20.124], [5.206, 5.069, 18.024], [3.559, 9.881, 16.516], [8.825, 6.77, 21.701], [7.088, 9.61, 23.722], [3.467, 5.378, 19.761], [0.006, 5.333, 19.463], [1.613, 10.402, 18.042], [1.833, 5.521, 23.289], [6.983, 3.593, 16.048], [7.078, 2.927, 22.213], [0.069, 0.152, 19.868], [5.356, 2.839, 15.427], [8.831, 5.521, 23.291], [9.124, 7.718, 18.149], [7.061, 8.113, 19.773], [5.336, 0.259, 23.305], [1.837, 1.517, 21.725], [10.443, 4.409, 17.305], [8.834, 9.298, 21.899], [1.837, 0.259, 23.302], [3.146, 1.381, 14.603], [1.756, 1.373, 19.598], [3.466, 9.127, 18.456], [1.783, 7.887, 18.132], [6.029, 2.363, 11.648], [0.009, 3.21, 15.604], [5.527, 4.676, 11.62], [1.858, 5.17, 17.776], [3.603, 4.138, 15.935], [2.481, 5.585, 13.809], [7.107, 8.568, 16.955], [5.256, 8.589, 15.753], [7.045, 3.913, 18.198], [8.47, 10.219, 18.572], [5.01, 2.389, 17.682], [8.387, 7.366, 13.863], [7.564, 0.808, 12.932], [8.447, 1.746, 15.879], [10.487, 5.868, 16.011], [8.708, 7.086, 16.037], [5.505, 7.98, 11.087], [1.81, 7.018, 15.965]]}, "structure_after_r2SCAN": {"cell_angstrom": [10.5, 10.5, 29.0], "elements": "Si O Si Si Si O O Si O O Si O O O O O Si O Si O O O O Si O Si Si O O O O Si O O O Si Si Si O O O Si Si Si Si O Si O O O O O O Si O O Si O O O O O O O O O Si O O Si O O Hf Hf O O O O Hf O Hf O O O O O O O Hf O O O O Hf Hf O O O Hf Hf O O Hf Hf O O O Hf O O O O O O O Hf Hf O Hf O O O O O O O O Hf O Hf O Hf Hf O O Hf O Hf O Hf O Hf Hf O O O Sm O O O O Ca Sm O O O Sm Ca O Sm Ca Ca", "tags": "000101000001100001110101011000110100001110110110101011000011010011101011212221211122111211212222122122212211221122212211112211121211211221221111111111111111111111", "positions_angstrom": [[4.517, 4.554, 6.258], [3.075, 4.313, 6.952], [4.161, 9.939, 6.276], [3.472, 5.614, 14.462], [8.043, 7.101, 6.341], [4.363, 0.411, 10.229], [4.951, 3.144, 5.602], [3.866, 0.668, 8.756], [1.1, 3.578, 8.619], [8.564, 9.489, 8.707], [5.426, 1.963, 6.619], [4.954, 10.471, 12.582], [1.918, 8.091, 11.95], [9.339, 2.092, 8.347], [1.422, 2.11, 6.511], [8.844, 5.83, 5.745], [1.598, 0.598, 7.092], [4.491, 4.565, 13.672], [4.495, 1.215, 11.656], [7.625, 8.438, 10.991], [9.036, 8.365, 6.403], [0.701, 5.873, 11.254], [6.899, 2.22, 7.185], [6.503, 9.603, 18.029], [2.257, 0.732, 8.57], [7.66, 7.146, 12.063], [8.689, 9.552, 10.352], [7.51, 6.721, 7.839], [4.508, 1.939, 7.973], [8.569, 0.456, 6.45], [1.554, 10.65, 12.344], [9.812, 5.077, 11.527], [5.689, 4.797, 7.365], [0.085, 8.947, 13.563], [2.621, 10.382, 6.056], [6.006, 6.187, 8.138], [9.541, 4.578, 6.46], [8.461, 1.982, 6.966], [3.828, 7.126, 14.839], [5.657, 6.107, 9.675], [8.258, 0.471, 10.9], [9.264, 9.726, 7.24], [0.784, 9.245, 12.127], [9.753, 9.848, 14.638], [1.624, 3.633, 7.066], [9.761, 4.663, 13.077], [9.957, 3.231, 13.812], [5.227, 0.574, 5.804], [8.506, 5.985, 11.255], [0.638, 4.596, 6.201], [-0.285, 9.187, 10.906], [5.017, 7.252, 7.417], [8.536, 2.478, 13.73], [1.934, 1.651, 12.87], [9.304, 4.631, 8.094], [4.519, 5.859, 5.268], [5.155, 7.275, 5.79], [0.322, 10.137, 7.284], [6.105, 6.698, 12.185], [3.101, 2.065, 11.812], [6.736, 7.377, 5.406], [9.823, 8.949, 15.978], [4.384, 8.617, 5.369], [4.37, 9.854, 7.915], [0.615, 2.553, 12.857], [9.741, 3.77, 10.531], [2.023, 6.441, 11.998], [8.979, 3.137, 5.944], [0.088, 0.699, 14.928], [10.008, 3.449, 8.979], [3.414, 6.13, 11.265], [8.24, 10.227, 14.322], [2.952, 3.354, 21.846], [1.2, 6.9, 19.223], [8.195, 1.943, 21.361], [2.954, 1.982, 23.32], [1.204, 4.472, 21.544], [2.847, 0.632, 19.342], [-0.547, 3.358, 21.842], [2.959, 3.159, 19.639], [4.524, 1.79, 19.206], [5.695, 1.345, 14.823], [4.7, 1.944, 21.36], [2.95, 7.242, 23.291], [-0.483, 3.051, 19.754], [-0.477, 8.285, 19.738], [6.436, 2.679, 19.577], [1.207, 9.729, 21.532], [4.631, 7.016, 19.115], [1.393, 2.961, 17.536], [6.452, 4.803, 23.365], [8.121, 5.651, 17.406], [2.949, 4.8, 23.366], [-0.545, 8.612, 21.812], [4.7, 5.95, 22.93], [8.2, 4.469, 21.55], [6.448, 5.964, 19.49], [2.958, 10.038, 23.35], [8.205, 0.688, 22.938], [9.876, 9.505, 18.114], [4.7, 4.47, 21.554], [-0.546, 4.802, 23.359], [6.455, 8.609, 21.816], [2.946, 4.486, 17.86], [-0.549, 7.242, 23.284], [4.698, 7.197, 21.338], [8.557, 2.958, 17.589], [8.268, 6.792, 19.232], [4.709, 9.727, 21.535], [1.204, 7.202, 21.334], [5.23, 10.651, 18.294], [4.175, 8.212, 17.552], [6.449, 1.984, 23.322], [-0.544, 10.04, 23.35], [-0.546, 1.983, 23.311], [8.409, 1.857, 19.263], [2.956, 8.61, 21.814], [6.449, 7.242, 23.293], [1.49, 1.542, 15.995], [2.911, 8.365, 19.748], [4.632, 5.556, 17.689], [2.943, 10.552, 16.198], [8.196, 7.198, 21.335], [6.459, 10.039, 23.356], [2.904, 5.826, 19.454], [-0.504, 5.735, 19.108], [0.862, 10.948, 17.608], [1.204, 5.95, 22.923], [6.412, 3.778, 15.692], [6.449, 3.356, 21.847], [-0.569, 0.52, 19.54], [4.744, 3.002, 15.219], [8.202, 5.95, 22.925], [8.39, 8.169, 17.856], [6.369, 8.599, 19.384], [4.707, 0.688, 22.939], [1.208, 1.946, 21.359], [9.986, 4.713, 17.073], [8.204, 9.727, 21.533], [1.208, 0.688, 22.936], [2.662, 1.879, 14.319], [1.108, 1.798, 19.252], [2.868, 9.584, 17.997], [1.188, 8.365, 17.751], [5.621, 2.391, 11.638], [-0.057, 3.333, 15.377], [5.186, 4.752, 11.49], [1.346, 5.675, 17.426], [3.122, 4.557, 15.694], [2.072, 5.847, 13.534], [6.445, 9.061, 16.501], [4.698, 9.515, 15.092], [6.455, 4.294, 17.869], [7.832, 10.675, 18.095], [4.374, 2.808, 17.376], [8.212, 7.47, 13.506], [7.206, 0.961, 12.733], [7.773, 1.766, 15.762], [9.915, 6.066, 15.701], [8.026, 7.351, 15.721], [4.893, 8.016, 10.842], [1.205, 7.296, 15.567]]}, "notes_on_the_results": {"known_limit": "Where our DFT code holds a lanthanide's 4f shell in the core, it uses pslibrary's PAW files with an added f projector. That projector was set by agreement with VASP, so a repeat in VASP isn't wholly independent. "}, "run_times": ["melt and quench of 2 cells with the learned potential PET-MAD, 64 runs (162 atoms): 2,143 to 5,808 s each on 4 vCPUs (AMD EPYC, Intel Xeon).", "r²SCAN relaxation in our DFT code, 128 runs (162 atoms): 126 to 911 s each on 16 vCPUs (AMD EPYC, Intel Xeon).", "HSE06 single point in our DFT code, 4 runs (162 atoms): 661 to 1,191 s each on 16 vCPUs (AMD EPYC, Intel Xeon)."]}